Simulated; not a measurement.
{"series": "A molecule breaks one of a surface atom's bonds (the etchant: H₂O; the proton's relay: none; the surface: Ge(110), with one H on each top Ge atom; the site: 1; the atom's end groups: (OH)₂; the atom's bonds to the solid: 2; the earlier steps: 1 × H₂O; the kind of bond: one to the solid)", "what_changes": "the bond", "about": "These values are gathered from the members' own records, and the series may have further members that aren't given here. A pair of members is compared in the methods that have both. The methods disagree on it if two put it in opposite orders, each by more than any stated margin, and it's otherwise too close to tell if one is within that margin. Signs are counted likewise. A percentage is null where the mean size is within the margin. Agreement between methods doesn't show that they're right.", "quantities": [{"quantity": "the barrier from the lowest earlier minimum on the surface to the saddle, in eV", "methods_and_checks": ["Plane-wave PAW DFT on slabs in VASP 6.6.1, with no zero-point terms. A learned potential proposed the structures, r²SCAN+rVV10 converged them, and any other method is a single point on those. Where 17 saddles from the same search were set against experiments, mostly for small molecules on silicon and metals, r²SCAN+rVV10's energy from the gas was off by 0.38 eV on average (70% of their mean size), and too low in 16. Against seven measured activation energies of eliminations from silanes, halodisilanes and germanes in the gas, r²SCAN+rVV10 with zero-point terms was off by 0.18 eV on average (8%), and missed our mark on the changes between like reactions (0.28 eV off, or about 100% of their mean size). On those molecules ωB97M-V (7%) and CCSD(T) (5%) met our marks. The highest step of one atom's removal didn't predict the measured activation energies of eight whole etches of Si and SiO₂, and missed our mark. Three of those, all by halogens or their atoms, had a stage for which no path to a stable product was found, and the other five were off by 0.8 eV on average (about 80%). These checks, and any counts of repeated searches, are from calculations in our DFT code, another code. The quickest 26 of 28 steps that were searched afresh in both codes had the same sort of outcome, though in one a search found only a part of the path. Their r²SCAN+rVV10 barriers and other energies differed by a mean 0.018 eV (under 2%), and by at most 0.05 eV but for two reaction energies (0.13 and 0.28 eV), whose searches probably found different products. The other 2 weren't compared. RPBE has no dispersion term, so can put a state that dispersion binds, as it does a large adsorbed molecule, far too high. The methods' agreement is therefore also counted without it. A value “on a cluster” is a hybrid's on the slab, corrected to the named method on a cluster that is cut from it, and so isn't independent of that hybrid's."], "members": [{"member": "to *Ge (a back bond)", "note": "Earlier steps pressed their atoms into a tight place, and the value includes the relief of any strain there.", "r²SCAN+rVV10": 1.07, "HSE06-D3(BJ)": 1.16, "rev-vdW-DF2": 0.93, "RPBE": 0.92, "ωB97M-V on a cluster": 1.25}, {"member": "to *GeH (a chain bond)", "note": "Earlier steps pressed their atoms into a tight place, and the value includes the relief of any strain there.", "r²SCAN+rVV10": 1.68, "HSE06-D3(BJ)": 1.85, "rev-vdW-DF2": 1.63, "RPBE": 1.95, "ωB97M-V on a cluster": 1.84}], "agreement": {"margin": 0.03, "all methods but RPBE and ωB97M-V on a cluster": {"on_each_member's_sign": {"agree": 2, "disagree": 0}, "on_each_pair's_order": {"agree": 1, "disagree": 0}}, "all methods": {"on_each_member's_sign": {"agree": 2, "disagree": 0}, "on_each_pair's_order": {"agree": 1, "disagree": 0}}, "HSE06-D3(BJ) against r²SCAN+rVV10": {"on_each_member's_sign": {"agree": 2, "disagree": 0}, "on_each_pair's_order": {"agree": 1, "disagree": 0}, "mean_difference": 0.13, "mean_absolute_difference_as_percent_of_the_mean_size": 9.5, "mean_absolute_difference_in_changes_between_members_as_percent_of_their_mean_size": 13.1}, "rev-vdW-DF2 against r²SCAN+rVV10": {"on_each_member's_sign": {"agree": 2, "disagree": 0}, "on_each_pair's_order": {"agree": 1, "disagree": 0}, "mean_difference": -0.095, "mean_absolute_difference_as_percent_of_the_mean_size": 6.9, "mean_absolute_difference_in_changes_between_members_as_percent_of_their_mean_size": 14.8}, "RPBE against r²SCAN+rVV10": {"on_each_member's_sign": {"agree": 2, "disagree": 0}, "on_each_pair's_order": {"agree": 1, "disagree": 0}, "mean_difference": 0.06, "mean_absolute_difference_as_percent_of_the_mean_size": 15.3, "mean_absolute_difference_in_changes_between_members_as_percent_of_their_mean_size": 68.9}, "ωB97M-V on a cluster against r²SCAN+rVV10": {"on_each_member's_sign": {"agree": 2, "disagree": 0}, "on_each_pair's_order": {"agree": 1, "disagree": 0}, "mean_difference": 0.17, "mean_absolute_difference_as_percent_of_the_mean_size": 12.4, "mean_absolute_difference_in_changes_between_members_as_percent_of_their_mean_size": 3.3}}}, {"quantity": "the largest rise on the whole way from the reactants to the products, any desorption included, in eV", "methods_and_checks": ["Plane-wave PAW DFT on slabs in VASP 6.6.1, with no zero-point terms. A learned potential proposed the structures, r²SCAN+rVV10 converged them, and any other method is a single point on those. Where 17 saddles from the same search were set against experiments, mostly for small molecules on silicon and metals, r²SCAN+rVV10's energy from the gas was off by 0.38 eV on average (70% of their mean size), and too low in 16. Against seven measured activation energies of eliminations from silanes, halodisilanes and germanes in the gas, r²SCAN+rVV10 with zero-point terms was off by 0.18 eV on average (8%), and missed our mark on the changes between like reactions (0.28 eV off, or about 100% of their mean size). On those molecules ωB97M-V (7%) and CCSD(T) (5%) met our marks. The highest step of one atom's removal didn't predict the measured activation energies of eight whole etches of Si and SiO₂, and missed our mark. Three of those, all by halogens or their atoms, had a stage for which no path to a stable product was found, and the other five were off by 0.8 eV on average (about 80%). These checks, and any counts of repeated searches, are from calculations in our DFT code, another code. The quickest 26 of 28 steps that were searched afresh in both codes had the same sort of outcome, though in one a search found only a part of the path. Their r²SCAN+rVV10 barriers and other energies differed by a mean 0.018 eV (under 2%), and by at most 0.05 eV but for two reaction energies (0.13 and 0.28 eV), whose searches probably found different products. The other 2 weren't compared. RPBE has no dispersion term, so can put a state that dispersion binds, as it does a large adsorbed molecule, far too high. The methods' agreement is therefore also counted without it. A value “on a cluster” is a hybrid's on the slab, corrected to the named method on a cluster that is cut from it, and so isn't independent of that hybrid's."], "members": [{"member": "to *Ge (a back bond)", "note": "Earlier steps pressed their atoms into a tight place, and the value includes the relief of any strain there.", "r²SCAN+rVV10": 1.07, "HSE06-D3(BJ)": 1.16, "rev-vdW-DF2": 0.93, "RPBE": 0.92, "ωB97M-V on a cluster": 1.25}, {"member": "to *GeH (a chain bond)", "note": "Earlier steps pressed their atoms into a tight place, and the value includes the relief of any strain there.", "r²SCAN+rVV10": 1.68, "HSE06-D3(BJ)": 1.85, "rev-vdW-DF2": 1.63, "RPBE": 1.95, "ωB97M-V on a cluster": 1.84}], "agreement": {"margin": 0.03, "all methods but RPBE and ωB97M-V on a cluster": {"on_each_member's_sign": {"agree": 2, "disagree": 0}, "on_each_pair's_order": {"agree": 1, "disagree": 0}}, "all methods": {"on_each_member's_sign": {"agree": 2, "disagree": 0}, "on_each_pair's_order": {"agree": 1, "disagree": 0}}, "HSE06-D3(BJ) against r²SCAN+rVV10": {"on_each_member's_sign": {"agree": 2, "disagree": 0}, "on_each_pair's_order": {"agree": 1, "disagree": 0}, "mean_difference": 0.13, "mean_absolute_difference_as_percent_of_the_mean_size": 9.5, "mean_absolute_difference_in_changes_between_members_as_percent_of_their_mean_size": 13.1}, "rev-vdW-DF2 against r²SCAN+rVV10": {"on_each_member's_sign": {"agree": 2, "disagree": 0}, "on_each_pair's_order": {"agree": 1, "disagree": 0}, "mean_difference": -0.095, "mean_absolute_difference_as_percent_of_the_mean_size": 6.9, "mean_absolute_difference_in_changes_between_members_as_percent_of_their_mean_size": 14.8}, "RPBE against r²SCAN+rVV10": {"on_each_member's_sign": {"agree": 2, "disagree": 0}, "on_each_pair's_order": {"agree": 1, "disagree": 0}, "mean_difference": 0.06, "mean_absolute_difference_as_percent_of_the_mean_size": 15.3, "mean_absolute_difference_in_changes_between_members_as_percent_of_their_mean_size": 68.9}, "ωB97M-V on a cluster against r²SCAN+rVV10": {"on_each_member's_sign": {"agree": 2, "disagree": 0}, "on_each_pair's_order": {"agree": 1, "disagree": 0}, "mean_difference": 0.17, "mean_absolute_difference_as_percent_of_the_mean_size": 12.4, "mean_absolute_difference_in_changes_between_members_as_percent_of_their_mean_size": 3.3}}}, {"quantity": "the saddle's energy from the gas, in eV", "methods_and_checks": ["Plane-wave PAW DFT on slabs in VASP 6.6.1, with no zero-point terms. A learned potential proposed the structures, r²SCAN+rVV10 converged them, and any other method is a single point on those. Where 17 saddles from the same search were set against experiments, mostly for small molecules on silicon and metals, r²SCAN+rVV10's energy from the gas was off by 0.38 eV on average (70% of their mean size), and too low in 16. Against seven measured activation energies of eliminations from silanes, halodisilanes and germanes in the gas, r²SCAN+rVV10 with zero-point terms was off by 0.18 eV on average (8%), and missed our mark on the changes between like reactions (0.28 eV off, or about 100% of their mean size). On those molecules ωB97M-V (7%) and CCSD(T) (5%) met our marks. The highest step of one atom's removal didn't predict the measured activation energies of eight whole etches of Si and SiO₂, and missed our mark. Three of those, all by halogens or their atoms, had a stage for which no path to a stable product was found, and the other five were off by 0.8 eV on average (about 80%). These checks, and any counts of repeated searches, are from calculations in our DFT code, another code. The quickest 26 of 28 steps that were searched afresh in both codes had the same sort of outcome, though in one a search found only a part of the path. Their r²SCAN+rVV10 barriers and other energies differed by a mean 0.018 eV (under 2%), and by at most 0.05 eV but for two reaction energies (0.13 and 0.28 eV), whose searches probably found different products. The other 2 weren't compared. RPBE has no dispersion term, so can put a state that dispersion binds, as it does a large adsorbed molecule, far too high. The methods' agreement is therefore also counted without it. A value “on a cluster” is a hybrid's on the slab, corrected to the named method on a cluster that is cut from it, and so isn't independent of that hybrid's."], "members": [{"member": "to *Ge (a back bond)", "note": "Earlier steps pressed their atoms into a tight place, and the value includes the relief of any strain there.", "r²SCAN+rVV10": 0.59, "HSE06-D3(BJ)": 0.7, "rev-vdW-DF2": 0.48, "RPBE": 0.75, "ωB97M-V on a cluster": 0.81}, {"member": "to *GeH (a chain bond)", "note": "Earlier steps pressed their atoms into a tight place, and the value includes the relief of any strain there.", "r²SCAN+rVV10": 1.19, "HSE06-D3(BJ)": 1.39, "rev-vdW-DF2": 1.18, "RPBE": 1.78, "ωB97M-V on a cluster": 1.4}], "agreement": {"margin": 0.03, "all methods but RPBE and ωB97M-V on a cluster": {"on_each_member's_sign": {"agree": 2, "disagree": 0}, "on_each_pair's_order": {"agree": 1, "disagree": 0}}, "all methods": {"on_each_member's_sign": {"agree": 2, "disagree": 0}, "on_each_pair's_order": {"agree": 1, "disagree": 0}}, "HSE06-D3(BJ) against r²SCAN+rVV10": {"on_each_member's_sign": {"agree": 2, "disagree": 0}, "on_each_pair's_order": {"agree": 1, "disagree": 0}, "mean_difference": 0.155, "mean_absolute_difference_as_percent_of_the_mean_size": 17.4, "mean_absolute_difference_in_changes_between_members_as_percent_of_their_mean_size": 15.0}, "rev-vdW-DF2 against r²SCAN+rVV10": {"on_each_member's_sign": {"agree": 2, "disagree": 0}, "on_each_pair's_order": {"agree": 1, "disagree": 0}, "mean_difference": -0.06, "mean_absolute_difference_as_percent_of_the_mean_size": 6.7, "mean_absolute_difference_in_changes_between_members_as_percent_of_their_mean_size": 16.7}, "RPBE against r²SCAN+rVV10": {"on_each_member's_sign": {"agree": 2, "disagree": 0}, "on_each_pair's_order": {"agree": 1, "disagree": 0}, "mean_difference": 0.375, "mean_absolute_difference_as_percent_of_the_mean_size": 42.1, "mean_absolute_difference_in_changes_between_members_as_percent_of_their_mean_size": 71.7}, "ωB97M-V on a cluster against r²SCAN+rVV10": {"on_each_member's_sign": {"agree": 2, "disagree": 0}, "on_each_pair's_order": {"agree": 1, "disagree": 0}, "mean_difference": 0.215, "mean_absolute_difference_as_percent_of_the_mean_size": 24.2, "mean_absolute_difference_in_changes_between_members_as_percent_of_their_mean_size": 1.7}}}, {"quantity": "the adsorption energy, in eV", "methods_and_checks": ["Plane-wave PAW DFT on slabs in VASP 6.6.1, with no zero-point terms. A learned potential proposed the structures, r²SCAN+rVV10 converged them, and any other method is a single point on those. Where 17 saddles from the same search were set against experiments, mostly for small molecules on silicon and metals, r²SCAN+rVV10's energy from the gas was off by 0.38 eV on average (70% of their mean size), and too low in 16. Against seven measured activation energies of eliminations from silanes, halodisilanes and germanes in the gas, r²SCAN+rVV10 with zero-point terms was off by 0.18 eV on average (8%), and missed our mark on the changes between like reactions (0.28 eV off, or about 100% of their mean size). On those molecules ωB97M-V (7%) and CCSD(T) (5%) met our marks. The highest step of one atom's removal didn't predict the measured activation energies of eight whole etches of Si and SiO₂, and missed our mark. Three of those, all by halogens or their atoms, had a stage for which no path to a stable product was found, and the other five were off by 0.8 eV on average (about 80%). These checks, and any counts of repeated searches, are from calculations in our DFT code, another code. The quickest 26 of 28 steps that were searched afresh in both codes had the same sort of outcome, though in one a search found only a part of the path. Their r²SCAN+rVV10 barriers and other energies differed by a mean 0.018 eV (under 2%), and by at most 0.05 eV but for two reaction energies (0.13 and 0.28 eV), whose searches probably found different products. The other 2 weren't compared. RPBE has no dispersion term, so can put a state that dispersion binds, as it does a large adsorbed molecule, far too high. The methods' agreement is therefore also counted without it. A value “on a cluster” is a hybrid's on the slab, corrected to the named method on a cluster that is cut from it, and so isn't independent of that hybrid's."], "members": [{"member": "to *Ge (a back bond)", "note": "Earlier steps pressed their atoms into a tight place, and the value includes the relief of any strain there.", "r²SCAN+rVV10": -0.48, "HSE06-D3(BJ)": -0.45, "rev-vdW-DF2": -0.45, "RPBE": -0.16, "ωB97M-V on a cluster": -0.44}, {"member": "to *GeH (a chain bond)", "note": "Earlier steps pressed their atoms into a tight place, and the value includes the relief of any strain there.", "r²SCAN+rVV10": -0.49, "HSE06-D3(BJ)": -0.46, "rev-vdW-DF2": -0.45, "RPBE": -0.18, "ωB97M-V on a cluster": -0.44}], "agreement": {"margin": 0.03, "all methods but RPBE and ωB97M-V on a cluster": {"on_each_member's_sign": {"agree": 2, "disagree": 0}, "on_each_pair's_order": {"agree": 0, "disagree": 0, "too_close_to_tell": 1}}, "all methods": {"on_each_member's_sign": {"agree": 2, "disagree": 0}, "on_each_pair's_order": {"agree": 0, "disagree": 0, "too_close_to_tell": 1}}, "HSE06-D3(BJ) against r²SCAN+rVV10": {"on_each_member's_sign": {"agree": 2, "disagree": 0}, "on_each_pair's_order": {"agree": 0, "disagree": 0, "too_close_to_tell": 1}, "mean_difference": 0.03, "mean_absolute_difference_as_percent_of_the_mean_size": 6.2, "mean_absolute_difference_in_changes_between_members_as_percent_of_their_mean_size": null}, "rev-vdW-DF2 against r²SCAN+rVV10": {"on_each_member's_sign": {"agree": 2, "disagree": 0}, "on_each_pair's_order": {"agree": 0, "disagree": 0, "too_close_to_tell": 1}, "mean_difference": 0.035, "mean_absolute_difference_as_percent_of_the_mean_size": 7.2, "mean_absolute_difference_in_changes_between_members_as_percent_of_their_mean_size": null}, "RPBE against r²SCAN+rVV10": {"on_each_member's_sign": {"agree": 2, "disagree": 0}, "on_each_pair's_order": {"agree": 0, "disagree": 0, "too_close_to_tell": 1}, "mean_difference": 0.315, "mean_absolute_difference_as_percent_of_the_mean_size": 64.9, "mean_absolute_difference_in_changes_between_members_as_percent_of_their_mean_size": null}, "ωB97M-V on a cluster against r²SCAN+rVV10": {"on_each_member's_sign": {"agree": 2, "disagree": 0}, "on_each_pair's_order": {"agree": 0, "disagree": 0, "too_close_to_tell": 1}, "mean_difference": 0.045, "mean_absolute_difference_as_percent_of_the_mean_size": 9.3, "mean_absolute_difference_in_changes_between_members_as_percent_of_their_mean_size": null}}}, {"quantity": "the reaction energy, in eV", "methods_and_checks": ["Plane-wave PAW DFT on slabs in VASP 6.6.1, with no zero-point terms. A learned potential proposed the structures, r²SCAN+rVV10 converged them, and any other method is a single point on those. Where 17 saddles from the same search were set against experiments, mostly for small molecules on silicon and metals, r²SCAN+rVV10's energy from the gas was off by 0.38 eV on average (70% of their mean size), and too low in 16. Against seven measured activation energies of eliminations from silanes, halodisilanes and germanes in the gas, r²SCAN+rVV10 with zero-point terms was off by 0.18 eV on average (8%), and missed our mark on the changes between like reactions (0.28 eV off, or about 100% of their mean size). On those molecules ωB97M-V (7%) and CCSD(T) (5%) met our marks. The highest step of one atom's removal didn't predict the measured activation energies of eight whole etches of Si and SiO₂, and missed our mark. Three of those, all by halogens or their atoms, had a stage for which no path to a stable product was found, and the other five were off by 0.8 eV on average (about 80%). These checks, and any counts of repeated searches, are from calculations in our DFT code, another code. The quickest 26 of 28 steps that were searched afresh in both codes had the same sort of outcome, though in one a search found only a part of the path. Their r²SCAN+rVV10 barriers and other energies differed by a mean 0.018 eV (under 2%), and by at most 0.05 eV but for two reaction energies (0.13 and 0.28 eV), whose searches probably found different products. The other 2 weren't compared. RPBE has no dispersion term, so can put a state that dispersion binds, as it does a large adsorbed molecule, far too high. The methods' agreement is therefore also counted without it. A value “on a cluster” is a hybrid's on the slab, corrected to the named method on a cluster that is cut from it, and so isn't independent of that hybrid's."], "members": [{"member": "to *Ge (a back bond)", "note": "Earlier steps pressed their atoms into a tight place, and the value includes the relief of any strain there.", "r²SCAN+rVV10": -0.39, "HSE06-D3(BJ)": -0.26, "rev-vdW-DF2": -0.35, "RPBE": -0.41, "ωB97M-V on a cluster": -0.45}, {"member": "to *GeH (a chain bond)", "note": "Earlier steps pressed their atoms into a tight place, and the value includes the relief of any strain there.", "r²SCAN+rVV10": 0.44, "HSE06-D3(BJ)": 0.58, "rev-vdW-DF2": 0.53, "RPBE": 1.11, "ωB97M-V on a cluster": 0.41}], "agreement": {"margin": 0.03, "all methods but RPBE and ωB97M-V on a cluster": {"on_each_member's_sign": {"agree": 2, "disagree": 0}, "on_each_pair's_order": {"agree": 1, "disagree": 0}}, "all methods": {"on_each_member's_sign": {"agree": 2, "disagree": 0}, "on_each_pair's_order": {"agree": 1, "disagree": 0}}, "HSE06-D3(BJ) against r²SCAN+rVV10": {"on_each_member's_sign": {"agree": 2, "disagree": 0}, "on_each_pair's_order": {"agree": 1, "disagree": 0}, "mean_difference": 0.135, "mean_absolute_difference_as_percent_of_the_mean_size": 32.5, "mean_absolute_difference_in_changes_between_members_as_percent_of_their_mean_size": 1.2}, "rev-vdW-DF2 against r²SCAN+rVV10": {"on_each_member's_sign": {"agree": 2, "disagree": 0}, "on_each_pair's_order": {"agree": 1, "disagree": 0}, "mean_difference": 0.065, "mean_absolute_difference_as_percent_of_the_mean_size": 15.7, "mean_absolute_difference_in_changes_between_members_as_percent_of_their_mean_size": 6.0}, "RPBE against r²SCAN+rVV10": {"on_each_member's_sign": {"agree": 2, "disagree": 0}, "on_each_pair's_order": {"agree": 1, "disagree": 0}, "mean_difference": 0.325, "mean_absolute_difference_as_percent_of_the_mean_size": 83.1, "mean_absolute_difference_in_changes_between_members_as_percent_of_their_mean_size": 83.1}, "ωB97M-V on a cluster against r²SCAN+rVV10": {"on_each_member's_sign": {"agree": 2, "disagree": 0}, "on_each_pair's_order": {"agree": 1, "disagree": 0}, "mean_difference": -0.045, "mean_absolute_difference_as_percent_of_the_mean_size": 10.8, "mean_absolute_difference_in_changes_between_members_as_percent_of_their_mean_size": 3.6}}}]}